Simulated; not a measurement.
{"formula": "Ti2Ta4In3C3", "space_group": "C2/c", "property": "orbital make-up of the electronic states", "method": {"name": "r²SCAN, with Löwdin's projections of the states", "program": "our DFT code", "known_error": "In our tests on 61 crystals, our DFT code and VASP agreed within 0.05 eV on a centre and 1 point on a share nine times in ten, but another choice of orbitals often changes a share by 10 to 60% of itself, and typically moves a centre by 0.1 eV, or by 0.3 for an early metal's d and 0.7 for a metal's p."}, "notes": ["Our DFT code projects the states on free atoms' orbitals, made orthogonal by Löwdin's method, and our own script averages over energy, so counts and shares are approximate.", "A shell's centre is the mean energy of the middle 80% of its filled states, over all its element's atoms, and its marks are the means around their 10% and 90% points. Its count includes its share of the bonds, so a formally empty shell has one too.", "Energies are from the Fermi level, and states are counted down to −17 eV. A shell may have gaps between its marks, so its centre is a mean and needn't be a level. Weight in a distant band can pull a mark far out, and the centre too.", "Densities of states are of both spins, and are converged to about 5%, except beside narrow peaks and in dips. Those at the Fermi level are averaged over about 0.1 eV, so beside a steep edge they take in its tail.", "The rest of the states lies in shells that aren't named, such as most elements' outer s, or in no orbital, as between the atoms. Most metals' empty p shells aren't projected on, so their neighbours' counts and shares take in part of that weight.", "These states are calculated without spin–orbit coupling, which would split In 5p and Ta 5d."], "structure": {"cell": {"a": 9.391, "b": 5.425, "c": 14.744, "beta": 102.28}, "sites": [["Ti", "8f", 0.0542, 0.082, 0.9172], ["Ta", "8f", 0.1107, 0.4134, 0.0825], ["Ta", "8f", 0.2241, 0.418, 0.4175], ["In", "4e", 0, 0.5857, 0.25], ["In", "8f", 0.1658, 0.0825, 0.2506], ["C", "4c", 0.25, 0.25, 0], ["C", "8f", 0.0829, 0.2485, 0.5]], "relaxed_in": "r²SCAN", "starting_structure": "a calculated one from the Open Quantum Materials Database"}, "values": {"filled_shells": {"Ti 3d": {"electrons_per_atom": 2.9, "centre_eV": -2.57, "lower_mark_eV": -6.8, "upper_mark_eV": -0.5}, "Ta 5d": {"electrons_per_atom": 3.9, "centre_eV": -3.43, "lower_mark_eV": null, "upper_mark_eV": -0.8}, "In 5s": {"electrons_per_atom": 1.1, "centre_eV": -6.17, "lower_mark_eV": -9.3, "upper_mark_eV": -2.6}, "In 5p": {"electrons_per_atom": 2.3, "centre_eV": -3.59, "lower_mark_eV": -7.9, "upper_mark_eV": -1.4}, "C 2p": {"electrons_per_atom": 3.3, "centre_eV": -4.84, "lower_mark_eV": -6.5, "upper_mark_eV": -3.3}}, "states_at_the_fermi_level_per_eV_per_atom": 0.3, "mean_states_per_eV_per_atom_in_ranges_from_the_fermi_level": {"−1.5 to 0 eV": 0.34, "−0.3 to 0 eV": 0.27, "0 to 0.3 eV": 0.41, "0 to 1.5 eV": 0.58}, "shares_at_the_fermi_level_percent": {"Ta 5d": 48, "Ti 3d": 32, "In 5p": 11, "C 2p": 4, "In 5s": 1, "the rest": 4}, "states_at_the_fermi_level_per_eV_per_atom_of_its_element": {"Ti 3d": 0.58, "Ta 5d": 0.44, "In 5s": 0.007, "In 5p": 0.13, "C 2p": 0.051}}, "ground_state": {"method": "r²SCAN", "program": "our DFT code", "energy_above_hull_meV_per_atom": 10, "magnetic_order": "none"}, "notes_on_the_results": {"notes": ["Part of Ta 5d lies far down, among the s bands, which pull its lower mark down to −8.4 eV, so that isn't given as a value.", "Within 1.5 eV of the Fermi level the density of states, per eV and atom and averaged over about 0.1 eV, is highest (0.91) at +1.30 eV. Within 1.5 eV of the Fermi level it is lowest (0.26) at −0.15 eV."]}, "run_times": {"this_property": ["Our DFT code, r²SCAN single point with density of states (24 atoms, 8×8×8 k-mesh, 14×14×14 k-mesh for the density of states): 14 min on 16 vCPUs (Intel Xeon)."]}}